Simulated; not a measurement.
{"formula": "Hf4ON", "space_group": "P2_1/c", "property": "orbital make-up of the electronic states", "method": {"name": "r²SCAN, with Löwdin's projections of the states", "program": "our DFT code", "known_error": "In our tests on 61 crystals, our DFT code and VASP agreed within 0.05 eV on a centre and 1 point on a share nine times in ten, but another choice of orbitals often changes a share by 10 to 60% of itself, and typically moves a centre by 0.1 eV, or by 0.3 for an early metal's d and 0.7 for a metal's p."}, "notes": ["Our DFT code projects the states on free atoms' orbitals, made orthogonal by Löwdin's method, and our own script averages over energy, so counts and shares are approximate.", "A shell's centre is the mean energy of the middle 80% of its filled states, over all its element's atoms, and its marks are the means around their 10% and 90% points. Its count includes its share of the bonds, so a formally empty shell has one too.", "What a shell has below the lowest energy that is counted, as in the 2s bands of N, O and F, is left out, so its count can be short.", "Energies are from the Fermi level, and states are counted down to −12 eV. A shell may have gaps between its marks, so its centre is a mean and needn't be a level. Weight in a distant band can pull a mark far out, and the centre too.", "Densities of states are of both spins, and are converged to about 5%, except beside narrow peaks and in dips. Those at the Fermi level are averaged over about 0.1 eV, so beside a steep edge they take in its tail.", "The rest of the states lies in shells that aren't named, such as most elements' outer s, or in no orbital, as between the atoms. Most metals' empty p shells aren't projected on, so their neighbours' counts and shares take in part of that weight.", "These states are calculated without spin–orbit coupling, which would split Hf 5d."], "values": {"filled_shells": {"Hf 5d": {"electrons_per_atom": 2.8, "centre_eV": -2.23, "lower_mark_eV": -6.6, "upper_mark_eV": -0.5}, "O 2p": {"electrons_per_atom": 4.8, "centre_eV": -7.37, "lower_mark_eV": -8.0, "upper_mark_eV": -5.3}, "N 2p": {"electrons_per_atom": 4.1, "centre_eV": -5.27, "lower_mark_eV": -6.3, "upper_mark_eV": -3.2}}, "states_at_the_fermi_level_per_eV_per_atom": 0.43, "mean_states_per_eV_per_atom_in_ranges_from_the_fermi_level": {"−1.5 to 0 eV": 0.67, "−0.3 to 0 eV": 0.4, "0 to 0.3 eV": 0.4, "0 to 1.5 eV": 0.38}, "shares_at_the_fermi_level_percent": {"Hf 5d": 82, "N 2p": 4, "O 2p": 3, "the rest": 12}, "states_at_the_fermi_level_per_eV_per_atom_of_its_element": {"Hf 5d": 0.53, "O 2p": 0.065, "N 2p": 0.092}}, "structure": {"cell": {"a": 6.386, "b": 5.096, "c": 6.472, "beta": 119.56}, "sites": [["Hf", "4e", 0.1719, 0.2466, 0.8366], ["Hf", "4e", 0.3356, 0.7478, 0.165], ["O", "2a", 0, 0, 0], ["N", "2b", 0.5, 0, 0]], "relaxed_in": "r²SCAN", "starting_structure": "a calculated one from the Alexandria database"}, "ground_state": {"method": "r²SCAN", "program": "our DFT code", "energy_above_hull_meV_per_atom": 41, "magnetic_order": "none"}, "notes_on_the_results": {"notes": ["Within 1.5 eV of the Fermi level the density of states, per eV and atom and averaged over about 0.1 eV, is highest (0.87) at −1.05 eV. It stays above half of that from −1.88 to −0.33 eV, which reaches beyond those 1.5 eV. Within 1.5 eV of the Fermi level it is lowest (0.26) at +0.50 eV."]}, "run_times": {"this_property": ["Our DFT code, r²SCAN single point with density of states (12 atoms, 7×7×7 k-mesh, 1,872-point k-mesh for the density of states): 82 s on 16 vCPUs (AMD EPYC)."]}}